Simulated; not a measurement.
{"formula": "HfSnSi2O7", "space_group": "C2", "property": "point defect", "of": {"defect": "Hf on Sn's site"}, "method": {"name": "HSE06 supercell at one k-point, with the atoms held where r²SCAN left them after a search in PBEsol, and corrected for its size", "program": "VASP 6.6.1, with our DFT code for the band gap and the permittivities, and pydefect 0.10.1 for the correction"}, "notes": ["Charges from +2 to 0 were calculated, in a supercell of 88 atoms whose images lie 10.6 Å apart. There, at one mean-value k-point, away from Γ, VASP relaxed twelve defect structures with PBEsol, and then, with r²SCAN, the best at each charge that the defect held. A relaxation stops, often at its first step in the second functional, once it is predicted to gain under 4 meV more in the first or 8 meV in the second, and that gain is counted. One that runs out of steps may have up to 50 meV left. The size correction (after Kumagai and Oba) uses a static permittivity of 11 to 68 by axis.", "Only the nearest neighbours are listed, so longer bonds may be left out.", "The remaining notes are on the crystal's structure and ground state.", "The gap in r²SCAN is typically 20 to 30% too narrow, by our tests."], "caution": "Some of these results are doubtful; see the notes after them.", "values": {"host_band_gap_eV": 4.16, "stable_charges": [2, 1, 0], "further_charges_may_be_stable": true, "transition_levels": [{"charges": "+2/+1", "above_valence_band_eV": 3.07, "below_conduction_band_eV": 1.09}, {"charges": "+1/0", "above_valence_band_eV": 3.1, "below_conduction_band_eV": 1.06}]}, "structure": {"cell": {"a": 7.013, "b": 8.667, "c": 4.661, "beta": 100.49}, "sites": [["Hf", "2a", 0, 0, 0], ["Sn", "2a", 0, 0.3931, 0], ["Si", "4c", 0.2111, 0.6812, 0.428], ["O", "2b", 0, 0.6268, 0.5], ["O", "4c", 0.1373, 0.1926, 0.2632], ["O", "4c", 0.1808, 0.8404, 0.2381], ["O", "4c", 0.2081, 0.0447, 0.7575]], "relaxed_in": "r²SCAN", "starting_structure": "a calculated one from the Open Quantum Materials Database"}, "ground_state": {"method": "r²SCAN", "program": "our DFT code", "energy_above_hull_meV_per_atom": 97, "magnetic_order": "none"}, "notes_on_the_results": {"notes": ["VASP then ran HSE06 on three of the defect's structures and on the perfect cell, with the atoms held. Those are the states that were stable in r²SCAN or might become so, with any other spin that lay lowest in PBEsol but that neither of the two could hold, and the hybrid hasn't tested any other charge. The valence-band top is the perfect cell's highest level, moved by r²SCAN's step from its k-point to the true top, and the gap of 4.2 eV is HSE06's by our DFT code. These values leave out spin–orbit coupling, which narrows the ground state's gap by 0.04 eV.", "As the Fermi level rises through the gap, the defect's charge goes from +2 to +1, then 0. (+2/+1) lies 3.07 eV above the valence-band top and 1.09 eV below the conduction-band bottom. (+1/0) lies 3.10 eV above the valence-band top and 1.06 eV below the conduction-band bottom. No negative state was found to be stable in the gap.", "Counting from the valence-band top, the study from r²SCAN's energies, in the same gap, has (+2/0) at 3.05 eV.", "At a charge of +2, it has 6 O at 2.04 to 2.36 Å, where Sn had 6 O at 2.24 to 2.71 Å. At a charge of +1, with one unpaired electron and 88% of the atoms' spin on one Hf, it has 6 O at 2.13 to 2.48 Å, where Sn had 6 O at 2.24 to 2.71 Å (of which 1 O is now 3.23 Å away), and lies 0.4 Å off the site. At a charge of 0, it has 5 O at 2.06 to 2.30 Å, where Sn had 6 O at 2.24 to 2.71 Å (of which 1 O is now 3.24 Å away), and lies 0.6 Å off the site, and one Sn atom has moved 0.9 Å towards the defect's site.", "Where Hf has a partly filled d or f shell, its levels are less sure, since its structures and spins come from semilocal functionals, and a hybrid too can misplace such a shell. No run was made at a negative charge, since the search stops where PBEsol shows no level of the defect's own for more electrons, so such a state isn't ruled out.", "The charge +1 is stable by only 0.02 eV, which is within this method's error, so it may not be stable at all. HSE06 often makes so wide a gap too narrow, by a few tenths of an eV or, in the widest, by over 2 eV, so levels may lie further from one edge or both than is given, and one just inside the true gap may be missed."], "on_the_method": {"known_error": "This sort of defect wasn't checked systematically, but donors' levels deeper than 0.1 eV were 0.3 eV from measured ones on average, and anion vacancies' 0.5 eV."}}, "run_times": {"this_property": ["Our DFT code, r²SCAN single point (11 atoms, 75 k-points): 14 s on 4 vCPUs (Intel Xeon).", "Our DFT code, HSE06 single point (11 atoms, 36 k-points): 23 s on 16 vCPUs (AMD EPYC).", "Our DFT code, r²SCAN single point with band energies (11 atoms, 196 k-points, bands at 4 k-points): 20 s on 4 vCPUs (Intel Xeon).", "Our DFT code, r²SCAN DFPT Γ-point phonons, permittivity and Born charges with their ground state (11 atoms, 75 k-points, further k-points of its own for the field's response): 23 s on 16 vCPUs (AMD EPYC).", "pydefect, finite-size charge corrections, 11 runs: 2 to 3 s each on 4 vCPUs (AMD EPYC), summing to 31 s.", "Its runs, timed or not, include those on the perfect crystal, and the semilocal search for the defect's structures."]}}